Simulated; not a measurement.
{"formula": "Ba2Zn2GeSi", "space_group": "P4mm", "property": "plasma frequency and Fermi velocity", "method": {"name": "r²SCAN", "program": "The DFT code and BoltzTraP2 26.3.1", "known_error": "In our tests on 28 metals, its plasma frequencies missed the measured ones by 13% in the median and were mostly too high, most of all in the magnets Fe and FeSn, at 1.7 and 2.6 times the measured."}, "notes": ["BoltzTraP2 interpolated the bands from 2079 irreducible k-points. The sums over the Fermi surface are at 300 K, without spin–orbit coupling. The plasma frequency is Drude's, unscreened. All electrons are taken to have one mean free path λ, which isn't calculated. Correlations that make electrons heavier are left out."], "caution": "The crystal's structure or ground state is in some doubt; see the notes after the results.", "structure": {"cell": {"a": 4.509, "c": 7.698}, "sites": [["Ba", "1a", 0, 0, 0], ["Ba", "1b", 0.5, 0.5, 0.3683], ["Zn", "2c", 0.5, 0, 0.6863], ["Ge", "1a", 0, 0, 0.4947], ["Si", "1b", 0.5, 0.5, 0.8653]], "relaxed_in": "r²SCAN", "starting_structure": "a calculated one from the Open Quantum Materials Database"}, "values": {"plasma_frequency_eV": 2.39, "rms_fermi_velocity_1e5_m_per_s": 7.18, "resistivity_times_mean_free_path_1e-16_ohm_m2": 64.1, "lowest_plasma_frequency_eV": 0.63, "highest_plasma_frequency_eV": 2.9, "resistivity_times_mean_free_path_along_best_axis_1e-16_ohm_m2": 44.0, "resistivity_times_mean_free_path_along_worst_axis_1e-16_ohm_m2": 717}, "ground_state": {"method": "r²SCAN", "program": "dft", "energy_above_hull_meV_per_atom": 55, "magnetic_order": "none"}, "notes_on_the_results": {"notes": ["The plasma frequency is 2.90 eV in the ab plane and 0.63 along c, with a root mean square of 2.39. On their own k-mesh, these sums have 0.11 states per eV and atom at the Fermi level.", "The resistivity times λ is 44.0 × 10⁻¹⁶ Ω m² in the ab plane and 717 along c, with a harmonic mean of 64.1.", "The remaining notes are on the crystal's structure and ground state.", "Another structure of this formula, one from OQMD in space group P-6m2, lies 54 meV per atom below the crystal."]}, "run_times": {"this_property": ["r²SCAN single point with band energies, 2 runs (6 atoms, 294 k-points): 11 s (bands at 60 k-points) and 11 s (bands at 147 k-points) on 4 vCPUs (AMD EPYC).", "r²SCAN single point with band energies, 7 runs (6 atoms, 294 k-points): from 7 s (bands at 320 k-points) to 22 s (bands at 2,079 k-points) on 16 vCPUs (AMD EPYC), summing to 85 s.", "BoltzTraP2, band interpolation and Boltzmann transport, 5 runs (6 atoms): from 4 s (3 bands, 60 irreducible k-points) to 31 s (4 bands, 2,079 irreducible k-points) on 4 vCPUs (AMD EPYC), summing to 52 s.", "Together these used 28 vCPU-minutes."]}}